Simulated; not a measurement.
{"formula": "Na2SrZrF8", "space_group": "I-4", "property": "band gap", "method": {"name": "HSE06, without phonons or spin–orbit coupling, but for the values that name the coupling", "program": "dft"}, "notes": ["Coordinates of k are in the reciprocal axes of the conventional cell."], "values": {"band_gap_eV": 8.55, "gap_type": "direct", "valence_top_at": "zone-boundary point k = (0, 0, 1)", "conduction_bottom_at": "zone-boundary point k = (0, 0, 1)", "least_direct_gap_eV": 8.55, "band_gap_with_spin_orbit_eV": 8.54}, "structure": {"cell": {"a": 5.581, "c": 10.77}, "sites": [["Na", "2a", 0, 0, 0], ["Na", "2c", 0, 0.5, 0.25], ["Sr", "2b", 0, 0, 0.5], ["Zr", "2d", 0, 0.5, 0.75], ["F", "8g", 0.1541, 0.3082, 0.9029], ["F", "8g", 0.2103, 0.2202, 0.6758]], "relaxed_in": "r²SCAN", "starting_structure": "a calculated one from the Alexandria database"}, "ground_state": {"method": "r²SCAN", "program": "dft", "energy_above_hull_meV_per_atom": 21, "band_gap_eV": 6.95, "magnetic_order": "none"}, "notes_on_the_results": {"notes": ["The gap with spin–orbit coupling is HSE06's, less the 0.01 eV that the coupling takes from the gap in r²SCAN on this structure."], "on_the_method": {"known_error": "In our tests on 19 halides to which it gave over 6 eV, HSE06 was 2 eV narrower than the measured gap on average."}}, "run_times": {"this_property": ["HSE06 single point with band energies (12 atoms, 32 k-points, bands at 2 k-points): 15 s on 16 vCPUs (Intel Xeon).", "r²SCAN+SOC single point with band energies (12 atoms, 4×4×4 k-mesh, with a search for the band edges over many further k-points): 11 s on 16 vCPUs (AMD EPYC).", "Together these used 6.9 vCPU-minutes.", "Of these, the runs added for a study of the band edges with spin–orbit coupling (methods run: r²SCAN+SOC) used 2.9 vCPU-minutes.", "A calculation may also rest on runs that weren't added for it."]}}